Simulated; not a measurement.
{"formula": "Ca3Ir4Ge4", "space_group": "I-43m", "property": "electron–phonon coupling and superconductivity", "method": {"name": "Harmonic phonons and their coupling to the electrons by linear response in r²SCAN, without spin–orbit coupling, and then the isotropic Eliashberg equations, with an assumed μ* of 0.13, the conventional value (arXiv:cond-mat/9604124), which we take at the phonons' root mean square energy", "program": "dft", "known_error": "In our tests on 39 superconductors it gave 0.3 to 5.5 times the measured transition temperature, and typically 1.3 times, on 20 its λ was typically 1.5 times the value inferred from experiment, and a few metals that hardly superconduct, or don't, got transitions of up to 12 K."}, "notes": ["The mesh of phonons stands for a supercell 13 Å wide. The electrons' smearing of 0.4 eV, with which the phonons were calculated, can hide a weak charge-density wave. For the sums over the Fermi surface, the phonons and their coupling were interpolated onto a much denser mesh.", "Our own script gets the gap at 0 K, which is Δ and not 2Δ, from the isotropic transition by Mitrović's fit, the coherence length from that gap, and the penetration depth from λ and the plasma energy, as means over directions for a crystal without defects."], "caution": "Some of these results are doubtful; see the notes after them.", "structure": {"cell": {"a": 7.582}, "sites": [["Ca", "6b", 0, 0.5, 0.5], ["Ir", "8c", 0.1345, 0.1345, 0.1345], ["Ge", "8c", 0.3131, 0.3131, 0.3131]], "relaxed_in": "r²SCAN", "starting_structure": "a calculated one from the Materials Project"}, "values": {"electron_phonon_coupling_lambda": 0.79, "lambda_by_the_element_that_moves": {"Ca": 0.25, "Ir": 0.29, "Ge": 0.25}, "three_lowest_branches_share_of_lambda_percent": 20, "most_strongly_coupled_share_of_the_zone_that_gives_half_of_lambda_percent": 44, "superconducting_temperature_K": 5.0, "superconducting_temperature_at_other_mu_star_K": {"0.10": 6.6, "0.16": 3.7}, "superconducting_temperature_anisotropic_K": 5.1, "superconducting_temperature_by_mcmillans_formula_K": 5.5, "superconducting_temperature_by_allen_and_dynes_formula_K": 5.7, "superconducting_gap_meV": 0.79, "gap_spread_percent": 21, "london_penetration_depth_nm": 120, "coherence_length_nm": 31, "sommerfeld_coefficient_with_phonon_enhancement_mJ_per_K2_per_mol_of_formula_units": 35, "states_of_both_spins_at_fermi_level_per_eV_per_atom": 0.75, "plasma_energy_eV": 2.1, "root_mean_square_fermi_speed_1e6_m_per_s": 0.21, "coupling_weighted_logarithmic_mean_phonon_energy_meV": 13, "coupling_weighted_root_mean_square_phonon_energy_meV": 17, "lambda_times_mean_square_phonon_energy_meV2": 230, "phonon_energy_below_which_half_of_lambda_lies_meV": 15, "highest_phonon_energy_meV": 39}, "measured": ["The measured superconducting critical temperature is about 1.8 K, from the heat capacity, on a polycrystal (von Rohr et al., Physical Review B, 2014).", "The measured Sommerfeld coefficient is about 25 mJ/K² per mole of formula units, at low temperatures, from the heat capacity, on a polycrystal (von Rohr et al., Physical Review B, 2014).", "A measured coefficient includes the enhancement of the electrons' mass by phonons and by spin fluctuations.", "Measured: Sommerfeld coefficient 2.27 mJ/(K² mol of atoms) (roughly, at low temperatures, from the heat capacity, on a polycrystal)."], "ground_state": {"method": "r²SCAN", "program": "dft", "energy_above_hull_meV_per_atom": 0, "magnetic_order": "none"}, "notes_on_the_results": {"notes": ["The density of states is averaged over much less than 0.1 eV, and a mean over that range differs from it.", "The anisotropic transition temperature is from equations that let the gap vary over the Fermi surface, and follow the density of states away from the Fermi level. At a quarter of that temperature, the middle 90% of the states at the Fermi level have gaps of 0.75 to 0.92 meV, a spread of 21% of their mean.", "With an eighth of the points on the mesh for the Fermi surface, λ comes out 4% higher, and the transition 0.4 K higher. The full mesh's density of states is within 3% of the converged one. The phonons' own mesh wasn't refined.", "The Fermi level lies on a narrow peak, where the density of states is 69% above its mean over about 0.2 eV either way. The smeared phonons don't feel that peak, and scattering would wash it out, so λ may be too high. Spin–orbit coupling is left out, which may matter with Ir."]}, "run_times": {"this_property": ["r²SCAN single point, 2 runs (11 atoms): 11 s (4×4×4 k-mesh) and 19 s (8×8×8 k-mesh) on 4 vCPUs (AMD EPYC).", "r²SCAN relaxation (11 atoms, 6×6×6 k-mesh, 3 steps): 17 s on 4 vCPUs (AMD EPYC).", "r²SCAN DFPT electron–phonon coupling with its ground state, Boltzmann resistivity and Eliashberg equations (11 atoms, 6×6×6 k-mesh, 2×2×2 q-mesh, 14×14×14 fine k- and q-mesh): 23 min on 60 vCPUs (Intel Xeon).", "Together these used 23 vCPU-hours."]}}